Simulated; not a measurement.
{"fragment": "CH2CCH", "formula": "C3H3", "face": "Al₃Sc(111)", "about": "Part of a network of reactions for the thermal atomic layer deposition of Al3Sc on itself. The slab was cut from the crystal at rev-vdW-DF2's lattice (a = 4.094 Å), and is 7.3 Å thick, with its lowest 50% of atoms held and Al and Sc outermost. In rev-vdW-DF2 it had the lowest surface energy of 9 endings of 5 low-index faces that aren't polar, each in its smallest cell, at chemical potentials midway between those of the film's equilibria with its two neighbouring solids. In rev-vdW-DF2's tests of this slab with Cl, CO and an adatom, a finer k-mesh than the energies' moved an energy of adsorption by up to 0.03 eV (2.3%), a wider cell (where the site was the same) by 0.04 eV (2.8%), and more held layers by 0.11 eV (7.6%), where the percentages are of those energies' mean size.", "method": "Plane-wave PAW DFT. rev-vdW-DF2 made the structures and vibrations, from starts that learned potentials proposed, and r²SCAN+rVV10, optB88-vdW and RPBE are single points on those structures. optB88-vdW is close kin to rev-vdW-DF2, so their agreement shows little, and RPBE has no dispersion, so it binds large fragments too weakly. A star marks what is adsorbed. Each fragment is alone in its cell on a clean face, where a film that grows is crowded and rough. Energies are electronic, with no zero-point energy unless they say so. The slab is Al48Sc16, with its lowest 32 atoms held, in a cell of 1.16 nm² by 22.5 Å, with a dipole correction. Its k-mesh is 2×2 shifted for structures and 3×3 shifted for energies, which are extrapolated from a Gaussian smearing of 0.2 eV. Each energy had a search for lower electronic states. rev-vdW-DF2's also tested for a magnet, and the other methods have spin only where it found one. Free molecules and solids were relaxed in rev-vdW-DF2 too, in cells and meshes of their own, and each method has one cutoff for them and the slab. Atoms count as bonded within 1.22 times the sum of their covalent radii plus 0.1 Å, and hollows of different stacking aren't told apart. Wavenumbers are with the slab held still, so by the reduced mass the stretch of a bond to one of its atoms is too low, by up to about half where that atom is much the lighter.", "search": "The learned potential PET-MAD relaxed 112 starts, which were made by docking it at random sites. It then tried 64 changes to the lowest. Another learned potential relaxed 144 more starts. DFT relaxed 5 of the proposed structures.", "known_errors": ["Against 9 binding energies of H, O and small molecules on Ru, Rh and Ir, derived from measurements, the mean absolute error was 0.33 eV (29% of the mean size) in rev-vdW-DF2, 0.49 (43%) in r²SCAN+rVV10, 0.33 (29%) in optB88-vdW and 0.29 (25%) in RPBE. In rev-vdW-DF2, all of them were too strong. RPBE's error is mostly that of NH₃ and two alkanes, which it binds too weakly or not at all. In rev-vdW-DF2, 7 differences between them of over 0.2 eV (0.61 on average) were 25% off, and 100% had the right sign. So rev-vdW-DF2 missed our pass mark (0.2 eV and 25%, with differences under 50% off and 85% right in sign). Trends between faces are barely tested. No measured case had a halogen, a precursor or a large ligand, or was on Mo or a compound.", "A random 75 early fragments were searched again, about three times as hard and from another seed. In rev-vdW-DF2 that found a state over 0.1 eV lower (3% of a mean formation energy) in 6 of them, by at most 0.8 eV. The larger ones among them had had about 50 to 65 starts on PET-MAD, where later ones have 112."], "formation_energy_eV": {"reaction": "3 CH4(g) → CH2CCH* + 4.5 H2(g)", "rev-vdW-DF2": 3.31, "r²SCAN+rVV10": 3.69, "optB88-vdW": 3.24, "RPBE": 4.35, "range": "1.11 eV, 30% of their mean size (0.45 eV without RPBE)", "signs": "agree"}, "in_rev-vdW-DF2": {"bonded": "C to 1 Al and 1 Sc (×3)", "bonds_to_the_slab_Å": {"C1–Al(s)": [1.99], "C1–Sc(s)": [2.47], "C3–Al(s)": [2.02], "C3–Sc(s)": [2.28], "C4–Al(s)": [2.28], "C4–Sc(s)": [2.55]}, "own_bonds_Å": {"C1–H2": 1.1, "C1–C3": 1.39, "C3–C4": 1.46, "C4–H5": 1.1, "C4–H6": 1.1}, "bader_charge_e": -2.13, "bader_charges_e": {"C1": -0.84, "H2": 0.01, "C3": -0.77, "C4": -0.56, "H5": 0.02, "H6": 0.02}, "work_function_eV": {"clean": 4.43, "with_it": 4.31}, "d_band_centre_of_the_bonded_atoms_when_clean_eV": 1.95, "largest_move_of_a_slab_atom_Å": 0.16, "wavenumbers_cm-1": "200 222 271 292 370 466 581 623 746 903 970 1017 1124 1341 1397 2905 2925 2964", "poses_and_their_eV_above_it_on_the_structures_mesh": [["C to 1 Al and 1 Sc (×3)", 0.0], ["C to 2 Al and 1 Sc (×2); C to 1 Sc", 0.16], ["C to 2 Al and 1 Sc (×2); C to 1 Sc", 0.29]], "structure_Å": "C1 0.00 0.00 1.57; H2 0.72 0.18 2.39; C3 -0.60 -1.24 1.41; C4 -0.08 -2.54 1.83; H5 -0.85 -3.25 2.16; H6 0.79 -2.58 2.51; Sc(s) 1.05 -1.41 -0.16; Al(s) -0.35 1.29 0.10; Al(s) -1.99 -1.34 -0.07; Al(s) -0.34 -3.94 0.04"}, "run_times": ["a search for a fragment's poses with the learned potential PET-MAD (70 atoms): 364 s on 16 vCPUs (AMD EPYC).", "relaxations with a learned potential, and not DFT (70 atoms): 18 s on one shared H100.", "rev-vdW-DF2 relaxation of a slab, 6 runs (64 to 70 atoms): 17 to 290 s each on 16 vCPUs (AMD EPYC, Intel Xeon).", "rev-vdW-DF2 single point on a slab, with a search for lower electronic states, 3 runs (64 to 70 atoms): 12 to 457 s each on 16 vCPUs (AMD EPYC, Intel Xeon).", "r²SCAN+rVV10 single point on a slab, with a search for lower electronic states, 2 runs (64 to 70 atoms): 69 to 98 s each on 16 vCPUs (AMD EPYC, Intel Xeon).", "optB88-vdW single point on a slab, with a search for lower electronic states, 2 runs (64 to 70 atoms): 29 to 36 s each on 16 vCPUs (AMD EPYC, Intel Xeon).", "RPBE single point on a slab, with a search for lower electronic states, 2 runs (64 to 70 atoms): 25 to 39 s each on 16 vCPUs (AMD EPYC, Intel Xeon).", "rev-vdW-DF2 force constants of an adsorbate by finite differences in the DFT code (70 atoms): 251 s on 16 vCPUs (AMD EPYC)."]}